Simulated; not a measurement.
{"formula": "La2PtCu3Ge4", "space_group": "P-4m2", "property": "electric field gradients and quadrupole couplings", "method": {"name": "r²SCAN", "program": "dft", "known_error": "These runs use's own PAW data, which differ from the ground state's."}, "notes": ["The gradients are for atoms at rest. Vzz is the tensor's principal value of largest size. A coupling is the size of eQVzz/h, for the isotope's tabulated quadrupole moment Q (Stone, IAEA, INDC(NDS)-0833, 2021). A site's number counts its element's sites in the structure's order.", "Spin–orbit coupling is left out, which can move the gradients at and beside Pt. In our tests it moved some heavy elements' by next to nothing, and Bi's in Bi₂Se₃ by over half.", "We haven't compared a gradient at Pt with measurement, so the known error doesn't cover it."], "caution": "Some of these results are doubtful; see the notes after them.", "values": {"sites": {"La": {"Vzz_1e21_V_per_m2": -1.59, "asymmetry": 0.6, "isotope": "139La", "quadrupole_coupling_size_MHz": 7.9, "highest_NQR_line_MHz": 1.63}, "Pt": {"Vzz_1e21_V_per_m2": -5.98, "asymmetry": 0.0, "Vzz_axis": "along c"}, "Cu1": {"Vzz_1e21_V_per_m2": null}, "Cu2": {"Vzz_1e21_V_per_m2": null}, "Ge1": {"Vzz_1e21_V_per_m2": -12.3, "asymmetry": 0.0, "isotope": "73Ge", "quadrupole_coupling_size_MHz": 58.3, "highest_NQR_line_MHz": 9.71}, "Ge2": {"Vzz_1e21_V_per_m2": -12.5, "asymmetry": 0.0, "isotope": "73Ge", "quadrupole_coupling_size_MHz": 59.3, "highest_NQR_line_MHz": 9.89}, "Ge3": {"Vzz_1e21_V_per_m2": 1.41, "asymmetry": 0.72, "isotope": "73Ge", "quadrupole_coupling_size_MHz": 6.7, "highest_NQR_line_MHz": 1.07}}}, "structure": {"cell": {"a": 4.292, "c": 10.023}, "sites": [["La", "2g", 0, 0.5, 0.2519], ["Pt", "1a", 0, 0, 0], ["Cu", "1b", 0.5, 0.5, 0], ["Cu", "2g", 0, 0.5, 0.6242], ["Ge", "1c", 0.5, 0.5, 0.5], ["Ge", "1d", 0, 0, 0.5], ["Ge", "2g", 0, 0.5, 0.8681]], "relaxed_in": "r²SCAN", "starting_structure": "a calculated one from the Alexandria database"}, "ground_state": {"method": "r²SCAN", "program": "dft", "energy_above_hull_meV_per_atom": 45, "magnetic_order": "none"}, "notes_on_the_results": {"notes": ["In 10²¹ V/m², Vzz comes out as −0.04 (asymmetry 0.00) at Cu1 and +0.22 (asymmetry 0.23) at Cu2. That isn't given as a value, since it changes much with the k-points.", "By Löwdin's projections in the DFT code, Pt's d orbitals hold 8.99 electrons, and dxy + dx²−y² − (dxz + dyz)/2 − dz² is +0.03, with z along the axis of Vzz. These counts move charge from anions to cations, so they compare only between sites with like neighbours, and to about 0.03 electron. A positive imbalance makes Vzz more positive, but uneven p orbitals, which aren't counted, often outweigh it.", "The gradient at Pt is what is left of large parts that cancel.", "At La, Ge1, Ge2 and Ge3, a coarser mesh of k-points may change the gradient by up to a quarter, or by 0.04 × 10²¹ V/m² where it is small."]}, "run_times": {"this_property": ["r²SCAN single point with electric field gradients (10 atoms, 2,250 k-points): 2.2 min on 4 vCPUs (Intel Xeon).", "r²SCAN single point with electric field gradients on a coarser k-mesh as a check (10 atoms, 1,024 k-points): 99 s on 4 vCPUs (Intel Xeon).", "r²SCAN single point (10 atoms, 486 k-points): 52 s on 4 vCPUs (AMD EPYC).", "Together these used 19 vCPU-minutes."]}}